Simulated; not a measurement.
{"formula": "Cs3Pa2UAs6", "space_group": "C2/m", "property": "band gap", "method": {"name": "HSE06, without phonons or spin–orbit coupling", "program": "dft", "known_error": "We have no test on such magnets, and in our tests on four magnetic dioxides of actinides HSE06 missed the measured gap by 0.3 eV on average."}, "notes": ["Whether the gap is direct is judged in the zone of the magnetic cell, which is twice as large as the crystal's primitive cell and folds its bands.", "Spin–orbit coupling, which is left out, splits a partly filled f shell, and may change this gap markedly.", "The remaining notes are on the crystal's structure and ground state.", "Few compounds of Pa have been made, so a missing competing phase is likelier than usual.", "A partly filled 5f shell has several states in r²SCAN, and a calculation can end in one that is up to 0.1 eV per atom above the lowest, with another gap and another ranking of the magnetic orders.", "The ground state's moments on uranium are the spins alone, without the orbital moments that spin–orbit coupling brings. The real moments on uranium, and their order, may be quite different, or they may vanish.", "r²SCAN+rVV10 can choose the wrong magnetic order, or give one to a crystal that really has none."], "caution": "The crystal's structure or ground state is in some doubt; see the notes after the results.", "values": {"band_gap_eV": 1.17, "gap_type": "indirect", "least_direct_gap_eV": 1.35, "band_gap_with_spin_orbit_eV": null}, "structure": {"cell": {"a": 7.391, "b": 12.802, "c": 8.658, "beta": 106.53}, "sites": [["Cs", "2a", 0, 0, 0], ["Cs", "4g", 0, 0.333, 0], ["Pa", "4h", 0, 0.1667, 0.5], ["U", "2d", 0, 0.5, 0.5], ["As", "4i", 0.2254, 0, 0.6717], ["As", "8j", 0.2231, 0.3341, 0.6716]], "relaxed_in": "r²SCAN+rVV10", "starting_structure": "a calculated one from the Alexandria database"}, "ground_state": {"method": "r²SCAN+rVV10", "program": "dft", "energy_above_hull_meV_per_atom": 23, "band_gap_eV": 0.84, "band_gap_with_spin_orbit_eV": 0.76, "magnetic_order": "antiferromagnetic", "kind_of_order_is_decided_in_this_method": false}, "notes_on_the_results": {"notes": ["HSE06 with spin–orbit coupling isn't set up here for magnets. The change that the coupling makes in r²SCAN+rVV10 would leave a gap of 1.08 eV, but what it does to this partly filled shell there needn't hold in HSE06.", "The remaining notes are on the crystal's structure and ground state.", "The magnetic order is undecided, since the lowest states are too close to rank with confidence.", "The gap depends on the order: in r²SCAN+rVV10 and on the same k-points, another state, with a net moment of 1.0 μB per formula unit, has a gap that is 0.06 eV narrower.", "The ground state's band edges weren't searched for again with spin–orbit coupling, so its gap with that may be too wide."]}, "run_times": {"this_property": ["HSE06 single point with band energies, 2 runs (24 atoms, 12 k-points, bands at 5 k-points, spin-polarised): 9.4 to 25 min each on 32 vCPUs.", "PBEsol+U single point, 2 runs (24 atoms, 4 k-points, spin-polarised): 1.7 to 2.2 min each on 4 vCPUs (Intel Xeon).", "PBEsol+U search for the lowest filling of the orbitals (24 atoms, 4 k-points, spin-polarised, light settings): 81 s on 4 vCPUs (Intel Xeon).", "Together these used 18 vCPU-hours."]}}